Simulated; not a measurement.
{"title": "Selective deposition: MoF₆ [molybdenum hexafluoride] on a layer of the inhibitor Hacac [acetylacetone (enol)] on amorphous SiO₂ with 4.1 OH per nm²", "layer": {"each_molecule_binds_by": "Hacac → C₅H₇O₂* + H*", "note": "The layer is taken as given here, whether or not it would form and last at a process's temperature."}, "notation": "A star marks what is bound to the surface, and an inhibitor's group is written as its formula in square brackets.", "series": [{"series": "Selective deposition: MoF₆ [molybdenum hexafluoride] on a layer of Hacac [acetylacetone (enol)] on each surface", "what_changes": "the surface"}, {"series": "Selective deposition: each precursor on a layer of Hacac [acetylacetone (enol)] on amorphous SiO₂ with 4.1 OH per nm²", "what_changes": "the precursor"}, {"series": "Selective deposition: MoF₆ [molybdenum hexafluoride] on a layer of each inhibitor on amorphous SiO₂ with 4.1 OH per nm²", "what_changes": "the inhibitor"}], "method": {"slab": "The slab was cut from a glass that the learned potential PET-MAD-S 1.6 quenched from the melt, and that r²SCAN+rVV10 relaxed to zero stress. Its lower part is held, and the cut bonds there are capped with H or OH. That potential chose which silanols to condense, and annealed the top, and r²SCAN+rVV10 then chose among several forms. Learned potentials proposed the layer's packing. For this record DFT relaxed all but the 34 held atoms of the slab's 116 (Si₂₉C₅H₂₀O₆₂), in a periodic cell of 12.05 by 12.04 Å at 91° (1.45 nm²) that is 27.5 Å high.", "dft": "Plane-wave PAW DFT, with a cutoff of 570 eV (around which the plane waves fade out), the Γ point alone, Gaussian smearing of 0.01 eV and a dipole correction. Each gas is one molecule in a box, at the same cutoff. Structures were converged on r²SCAN+rVV10's own forces, to 0.05 eV/Å, or at worst 0.1, unless a doubt says otherwise, by our optimiser, in which a learned potential only chooses the next point. Each energy is then a single point with a search for lower electronic states, magnetic ones included. The values in HSE06-D3(BJ), optB88-vdW and rev-vdW-DF2 are such single points on r²SCAN+rVV10's structures, and not those methods' own minima or saddles.", "search": "The structures were proposed by the potential PET-MAD (PET-MAD-S 1.6, learned from r²SCAN without spin), with D3(BJ) added. For binding, the whole precursor was dropped on the layer from up to 32 starts, and the lowest were briefly annealed with the layer. A reaction's own start counts as bound too, unless the potential's way in to it has a hump that would hinder it. A lower start behind such a hump is noted, or listed as a reaction if it binds by over 1.8 eV. Each search's energies count from the lowest, in DFT, of a few forms of the layer alone, among them any lower one that it had itself made. These reactions were searched, unless a note says otherwise: up to three sorts with the face itself, at the roomiest places that the layer leaves, and the likeliest of a few sorts of attack on the inhibitor. For each, the precursor was lowered into the layer from up to 32 starts, held with its bonds half made, and annealed. The lowest structures were climbed to saddles, or scanned along those bonds. Where the top was low, the precursor was also drawn back out by stages, to look for a higher point on its way in. DFT then converged the best path's top and its products, but didn't follow the path between them. A saddle has a negative curvature in DFT along the reacting bonds, and may have soft unstable motions besides. Where none was reached, the top is a structure that springs held, without the springs' energy, which can lie above or below the true saddle. Where the way in has a top too, the values are for the one whose free energy at 500 K is estimated to be higher, and each rate takes whichever is higher by its own method and temperature. A second learned potential also annealed some of the best structures, and its structure is used where DFT found that clearly lower. A lower pose or path, or another reaction altogether, may exist.", "states": "All of these are r²SCAN+rVV10's, unless a key names another method. An atom's number is its place in the cell, and a bonded neighbour is any atom within about 1.3 times the sum of the covalent radii, which at a saddle can be a mere contact. Energies count from the surface before the step, with any arriving gas far away. A slab's gap and edges are those of the whole thin slab at its k-points, surface states and underside included, so they aren't the material's own. The dipole is the whole cell's, and is positive where its positive end is on top. The room above a site is the mean distance to the inhibitors' nearest heavy atom from points 1.5, 3 and 4.5 Å above it, each counted up to 6 Å. Positions are those of the precursor and the atoms that hold it, with the vacuum along +z.", "rates": "Rates are by transition-state theory, from each named method's energies on r²SCAN+rVV10's structures, with a value for each temperature. The spread is the range of the methods' logarithms. rev-vdW-DF2 and optB88-vdW are close kin, so their agreement shows little. Gases are ideal, with their translation, rigid rotation, symmetry number and spin. Estimated vibrations come from a rule of ours, which turns a gas's rigid motions into soft vibrations and is fitted to calculated ones, so their prefactors are only typical ones. On 919 calculated states, most of them outside that fit, it misses the free energy's thermal part by 12% on average (about 13-fold in a rate at 280 °C), and by far more with bulky ligands, so it's shifted to match a like calculated state where there is one. Every site is taken to cover 0.2 nm², to match the calculated one, to ignore its neighbours and to trap each molecule that strikes it while it's empty. Desorption follows from that by detailed balance. “At once” marks a constant over kT/h, about 10¹³ s⁻¹, where this theory fails and no spread is given. A reaction's rate is how fast an unreacted site is converted for good, if that were its only reaction. A product can fall back until its by-product leaves, or until a further step uses it up, which is assumed to take a second. Only the time that a site spends unreacted is counted, so a rate can exceed that step's. The rate includes the wait for a molecule, so it can't exceed the collisions, and methods that all reach that limit may still differ on the barrier. Tunnelling, other conformers and a weakly bound molecule's free gliding are left out, so the spread isn't the whole error. These are single steps on an ideal face, and not rates of growth."}, "known_errors": ["This method's transition states missed our check against measurements: r²SCAN+rVV10 put 18 of 19, mostly of small molecules on silicon and metals, lower against the gas than experiments do, and was off by 0.38 eV on average (76% of their mean size, or 3.7 decades in a rate at 250 °C), and rev-vdW-DF2 by 0.30 eV (59%). A second check judged r²SCAN+rVV10's mean errors by pass marks that we fixed beforehand. Its measurements are mostly of small molecules, and its desorptions mostly of weakly bound ones, near 200 K. The 55 free-energy barriers to desorption from metals were 22% off, mostly too high, which passes, but is no better than guessing one value for all (rev-vdW-DF2 was 30% off, mostly too low, and misses). Without Au and Ag r²SCAN+rVV10's error is 32%, which would miss. The 31 on bare oxides and graphite were 18% off, which passes (rev-vdW-DF2 was 29% off, and misses). The 20 prefactors of desorption were 1.5 decades off, mostly too high, which only just passes, but is no better than guessing one value for all. The 16 free-energy barriers to a first reaction on metals were 26% off, mostly too low, which misses (rev-vdW-DF2 was 26% off, mostly too low, and misses). The 14 free-energy barriers to a layer's decomposition on metals were 51% off, mostly too high, which misses, and is no better than guessing one value for all (rev-vdW-DF2 was 50% off, and misses). The worst was four times too high, in a perfect layer that left its fragments no free site, and 3 more layers gave no value. The 10 chances that a precursor reacts at a collision were 4.2 decades off, too high in 8, which misses, and is no better than guessing one value for all (rev-vdW-DF2 was 4.0 decades off, too high in 8, and misses). About half of those references are our estimates from the dose that saturates a face, whereas the calculation is for its best site. The 12 chances that H₂ or CH₄ reacts at a collision with a metal were 1.6 decades off, too high in 12, which passes (rev-vdW-DF2 was 1.0 decades off, too high in 10, and passes). The 43 full layers' densities were 27% off, which misses. On metals the outcome was right for 42 of 43 molecules that react on heating, and 18 of 27 that leave whole, which misses. Another 5 of its slowest cases hadn't ended. No rate was checked for a precursor of Mo, Ru or Hf, on a native oxide, or for any precursor on a layer.", "The layer is one packing in a small periodic cell, on an ideal slab, and a missing molecule repeats in every cell. A real layer has a range of gaps, and boundaries and dirt, and can spread aside to make room. A co-reactant can also change it, as by hydrolysing a silane's remaining ligands. So these numbers don't say whether a real film grows. No barrier in a layer has been checked against a measurement.", "Forty cases on layers were searched again, from another seed and with twice the effort. In r²SCAN+rVV10, 76 bound states moved by 0.06 eV on average (5% of the binding), and three were lower by 0.2 to 0.9 eV. 126 reactions' tops moved by 0.15 eV (13% of their mean distance from the gas's level): 12 were lower by 0.2 to 1.3 eV, and 14 higher by 0.2 to 1.0. So the fastest rate at 250 °C moved over a hundredfold on 17 of 75 faces. Both searches share their potentials and their rules for sites, and can miss the same path.", "Outside the rates, energies are electronic ones, extrapolated to no smearing, with no zero-point, thermal or entropy terms and no spin–orbit coupling. They hold for this slab and coverage, and the slab's size wasn't varied for this case.", "These are calculated steps on ideal slabs, and no forecast of whether or where a film grows, even where the methods agree. A rule that we built on such steps called 22 of 50 published cases of selective deposition rightly (44%), where always saying “no selectivity” gets 25.", "The SiO₂ slab isn't in its lowest form. The values here count from the slab as it was prepared, unless they say otherwise."], "doubts": ["This is one patch of 1.5 nm² of one glass, whose sites differ from each other and from other patches'. It has strained small rings, and hollows about 5 Å deep."], "on_the_full_layer": {"the_layer_alone": {"room_above_the_roomiest_site_Å": 5.6, "gap_eV": {"r²SCAN+rVV10": 3.95, "HSE06-D3(BJ)": 4.84}, "band_edges_from_the_vacuum_eV": {"r²SCAN+rVV10": {"highest_filled": -6.55, "lowest_empty": -2.6}, "HSE06-D3(BJ)": {"highest_filled": -7.08, "lowest_empty": -2.24}}, "dipole_e_Å": 0.46}, "binding": {"value": {"quantity": "adsorption energy of the whole precursor, which is negative where it binds", "eV": {"r²SCAN+rVV10": -0.73, "HSE06-D3(BJ)": -0.76, "optB88-vdW": -0.85, "rev-vdW-DF2": -0.59}, "agreement": "The slab's 4 methods with dispersion agree on the sign, and span 0.26 eV, or 36% of r²SCAN+rVV10's value."}, "held_by": "hydrogen bonding of its F to the face's H", "shortest_distances_Å": {"its F to the face's H": 1.98}, "height_of_its_Mo_above_the_undisturbed_layer's_highest_heavy_atom_Å": -2.4, "bader_charge_of_the_bound_molecule_e": -0.04}, "reactions": [{"sort": "exchange of its F with the face's O–H", "equation": "O–H* + MoF₆ → O–MoF₅* + HF", "outcome": "DFT converged a saddle, which in the learned potential leads from the whole precursor to the products. On the way in between the inhibitors, the potential found no hump that lay above both its own top of the reaction and a level 1.1 eV under the gas.", "values": [{"quantity": "energy of the saddle, from the layer and the gas apart", "eV": {"r²SCAN+rVV10": -0.14, "HSE06-D3(BJ)": 0.05, "optB88-vdW": -0.01, "rev-vdW-DF2": 0.12}, "agreement": "The slab's 4 methods with dispersion disagree on the sign, and span 0.26 eV, or 186% of r²SCAN+rVV10's value."}, {"quantity": "barrier, from the bound precursor to the saddle", "eV": {"r²SCAN+rVV10": 0.59, "HSE06-D3(BJ)": 0.81, "optB88-vdW": 0.84, "rev-vdW-DF2": 0.72}, "agreement": "The slab's 4 methods with dispersion span 0.25 eV, or 42% of r²SCAN+rVV10's value."}, {"quantity": "reaction energy with all the products on the surface, from the layer and the gas apart", "eV": {"r²SCAN+rVV10": -0.62, "HSE06-D3(BJ)": -0.65, "optB88-vdW": -0.65, "rev-vdW-DF2": -0.5}, "agreement": "The slab's 4 methods with dispersion agree on the sign, and span 0.15 eV, or 24% of r²SCAN+rVV10's value."}, {"quantity": "reaction energy with its last product in the gas, from the layer and the gas apart", "eV": {"r²SCAN+rVV10": -0.12, "HSE06-D3(BJ)": -0.22, "optB88-vdW": -0.18, "rev-vdW-DF2": -0.06}, "agreement": "The slab's 4 methods with dispersion agree on the sign, and span 0.16 eV, or 133% of r²SCAN+rVV10's value."}], "states": [{"state": "the reaction's top", "energy_eV": -0.14, "lengths_Å": {"H97–F118": 1.49, "Mo117–O98": 2.02, "O96–H97": 1.02, "H99–O96": 1.04, "Mo117–F118": 2.01, "O98–H99": 1.49}, "height_of_its_Mo_above_the_undisturbed_layer's_highest_heavy_atom_Å": -0.4, "bonded_neighbours_Å": {"O96": "H97 1.02, H99 1.04, Si72 1.68", "H97": "O96 1.02", "O98": "Si74 1.63, Mo117 2.02", "H99": "O96 1.04", "Mo117": "F120 1.84, F119 1.85, F122 1.85, F123 1.86, F121 1.90, F118 2.01, O98 2.02", "F118": "Mo117 2.01"}, "bader_charges_e": {"O96": -1.44, "H97": 0.7, "O98": -1.4, "H99": 0.68, "Mo117": 3.19, "F118": -0.67}, "gap_eV": {"r²SCAN+rVV10": 1.67, "HSE06-D3(BJ)": 2.44}, "dipole_e_Å": -0.27}, {"state": "the products on the surface", "energy_eV": -0.62, "lengths_Å": {"H97–F118": 0.95, "Mo117–O98": 1.85, "O96–H97": 1.82, "H99–O96": 0.96, "Mo117–F118": 3.71, "O98–H99": 2.0}, "height_of_its_Mo_above_the_undisturbed_layer's_highest_heavy_atom_Å": -0.5, "bonded_neighbours_Å": {"O96": "H99 0.96, Si72 1.63", "H97": "F118 0.95", "O98": "Si74 1.66, Mo117 1.85", "H99": "O96 0.96", "Mo117": "F122 1.83, F119 1.84, F121 1.84, F123 1.84, F120 1.85, O98 1.85", "F118": "H97 0.95"}, "bader_charges_e": {"O96": -1.44, "H97": 0.76, "O98": -1.27, "H99": 0.62, "Mo117": 3.2, "F118": -0.78}, "gap_eV": {"r²SCAN+rVV10": 1.17, "HSE06-D3(BJ)": 1.89}, "dipole_e_Å": -0.08}, {"state": "the surface without what leaves", "energy_eV": -0.12, "lengths_Å": {"Mo117–O98": 1.82, "H99–O96": 0.97, "O98–H99": 3.34}, "height_of_its_Mo_above_the_undisturbed_layer's_highest_heavy_atom_Å": -0.5, "bonded_neighbours_Å": {"O96": "H99 0.97, Si72 1.62", "O98": "Si74 1.66, Mo117 1.82", "H99": "O96 0.97", "Mo117": "O98 1.82, F122 1.83, F119 1.83, F120 1.85, F123 1.85, F121 1.87"}, "bader_charges_e": {"O96": -1.46, "O98": -1.21, "H99": 0.63, "Mo117": 3.19}, "gap_eV": {"r²SCAN+rVV10": 1.35, "HSE06-D3(BJ)": 2.1}, "dipole_e_Å": -0.02}], "positions_Å": {"the reaction's top": "Si72 8.47 6.46 14.68; Si74 7.15 1.93 14.79; O96 8.41 5.00 15.52; H97 8.97 4.72 16.32; O98 7.11 2.97 16.04; H99 7.66 4.28 15.58; Mo117 7.49 2.74 18.01; F118 9.13 3.74 17.43; F119 6.11 2.79 19.24; F120 8.46 2.81 19.57; F121 8.81 1.42 17.62; F122 6.96 4.51 17.93; F123 6.51 1.21 17.63"}}, {"sort": "scission of its Mo–F bond", "equation": "MoF₆ → MoF₅* + F*"}, {"sort": "an attack at the O that anchors the inhibitor, with a ligand going to the face's Si", "equation": "[C₅H₇O₂]* + MoF₆ → F* + [C₅H₇O₂]MoF₅*"}], "rates": {"celsius": [250, 400, 550], "gas_pressure_Pa": 10, "log10_collisions_with_a_site_per_second": [4.2, 4.1, 4.1], "the_whole_molecule": {"vibrations": "estimated", "entropy_of_adsorption_J_per_mol_K_at_400_C_and_1_bar": -142, "desorption": {"log10_prefactor_per_second_at_400_C": 15.3, "arrhenius_activation_energy_eV_at_400_C": {"r²SCAN+rVV10": 0.59, "rev-vdW-DF2": 0.45, "optB88-vdW": 0.7, "HSE06-D3(BJ)": 0.61}, "log10_rate_constant_per_second": {"r²SCAN+rVV10": [9.6, 10.9, 11.7], "rev-vdW-DF2": [11.0, 12.0, 12.6], "optB88-vdW": [8.5, 10.1, 11.0], "HSE06-D3(BJ)": [9.4, 10.7, 11.5], "spread": [2.5, 1.9, 1.6]}}, "log10_share_of_sites_taken_if_it_did_not_react": {"r²SCAN+rVV10": [-5.4, -6.8, -7.6], "rev-vdW-DF2": [-6.8, -7.8, -8.5], "optB88-vdW": [-4.3, -5.9, -6.9], "HSE06-D3(BJ)": [-5.2, -6.6, -7.4], "spread": [2.5, 1.9, 1.6]}}, "reactions": [{"equation": "O–H* + MoF₆ → O–MoF₅* + HF", "vibrations": "estimated", "over_its_transition_state_from_the_bound_molecule": {"log10_prefactor_per_second_at_400_C": 12.4, "arrhenius_activation_energy_eV_at_400_C": {"r²SCAN+rVV10": 0.65, "rev-vdW-DF2": 0.78, "optB88-vdW": 0.9, "HSE06-D3(BJ)": 0.87}, "log10_rate_constant_per_second": {"r²SCAN+rVV10": [6.1, 7.5, 8.4], "rev-vdW-DF2": [4.9, 6.6, 7.6], "optB88-vdW": [3.8, 5.7, 6.9], "HSE06-D3(BJ)": [4.0, 5.9, 7.1], "spread": [2.3, 1.8, 1.5]}}, "log10_reverse_rate_constant_per_second": {"r²SCAN+rVV10": [7.7, 8.9, 9.7], "rev-vdW-DF2": [6.3, 7.8, 8.8], "optB88-vdW": [6.1, 7.7, 8.7], "HSE06-D3(BJ)": [5.5, 7.2, 8.3], "spread": [2.2, 1.7, 1.4]}, "desorption_of_its_by_product": {"log10_prefactor_per_second_at_400_C": 15.1, "arrhenius_activation_energy_eV_at_400_C": {"r²SCAN+rVV10": 0.33, "rev-vdW-DF2": 0.28, "optB88-vdW": 0.31, "HSE06-D3(BJ)": 0.27}, "log10_rate_constant_per_second": {"r²SCAN+rVV10": [11.8, 12.6, 13.0], "rev-vdW-DF2": [12.4, 13.0, "at once"], "optB88-vdW": [12.1, 12.8, 13.2], "HSE06-D3(BJ)": [12.5, 13.1, "at once"], "spread": [0.7, 0.5, null]}}, "log10_chance_that_a_colliding_molecule_reacts_before_it_leaves": {"r²SCAN+rVV10": [-3.5, -3.4, -3.3], "rev-vdW-DF2": [-6.1, -5.4, -4.9], "optB88-vdW": [-4.8, -4.4, -4.1], "HSE06-D3(BJ)": [-5.4, -4.9, -4.5], "spread": [2.6, 2.0, 1.6]}, "log10_rate_per_site_per_second_if_it_were_the_only_reaction": {"r²SCAN+rVV10": [0.7, 0.7, 0.8], "rev-vdW-DF2": [-1.9, -1.3, -0.8], "optB88-vdW": [-0.6, -0.3, 0.0], "HSE06-D3(BJ)": [-1.2, -0.7, -0.4], "spread": [2.6, 2.0, 1.6]}}, {"equation": "MoF₆ → MoF₅* + F*"}, {"equation": "[C₅H₇O₂]* + MoF₆ → F* + [C₅H₇O₂]MoF₅*, where the inhibitor's group is in square brackets", "note": "By r²SCAN+rVV10 at 250 °C its product mostly falls back, so its rate rests on the assumed further step, and would be higher if that is quicker.", "vibrations": "estimated", "over_its_transition_state_from_the_bound_molecule": {"log10_prefactor_per_second_at_400_C": 12.4, "log10_rate_constant_per_second": {"r²SCAN+rVV10": [3.7, 5.6, 6.8], "rev-vdW-DF2": [2.2, 4.5, 5.9], "optB88-vdW": [1.4, 3.8, 5.4], "HSE06-D3(BJ)": [0.7, 3.3, 4.9], "spread": [3.0, 2.3, 1.9]}}, "log10_rate_per_site_per_second_if_it_were_the_only_reaction": {"r²SCAN+rVV10": [-4.7, -6.4, -7.5], "rev-vdW-DF2": [-5.3, -6.8, -7.8], "optB88-vdW": [-4.0, -5.8, -7.0], "HSE06-D3(BJ)": [-4.6, -5.9, -7.0], "spread": [1.3, 1.0, 0.8]}}]}}, "run_times": ["annealing of the layer with the learned potential PET-MAD and D3(BJ) (116 atoms): 843 s on 16 vCPUs (AMD EPYC).", "search for the precursor's poses on the layer with the learned potential PET-MAD and D3(BJ) (123 atoms): 1,046 s on 16 vCPUs (AMD EPYC).", "search for the precursor's reaction in the layer with the learned potential PET-MAD and D3(BJ), 3 runs (123 atoms): 2,359 to 2,950 s each on 16 vCPUs (AMD EPYC).", "r²SCAN+rVV10 relaxation of a molecule in the DFT code, with the learned potential PET-MAD choosing the steps, 2 runs (2 to 7 atoms): 30 to 32 s each on 8 vCPUs (AMD EPYC).", "r²SCAN+rVV10 single point of a molecule in the DFT code, with a search for lower electronic states, 2 runs (2 to 7 atoms): 26 to 32 s each on 8 vCPUs (AMD EPYC).", "r²SCAN+rVV10 relaxation, with the learned potential PET-MAD choosing the steps, 11 runs (116 to 123 atoms): 34 to 129 s each on 16 vCPUs (AMD EPYC).", "anneals by molecular dynamics, and relaxations with a learned potential, and not DFT, 4 runs (123 atoms): 72 to 127 s each on one shared H100.", "r²SCAN+rVV10 single point, with a search for lower electronic states, 9 runs (116 to 123 atoms): 77 to 166 s each on 16 vCPUs (AMD EPYC, Intel Xeon).", "r²SCAN+rVV10 search for a saddle in the DFT code, with the learned potential PET-MAD choosing the steps, 4 runs (123 atoms): 111 to 704 s each on 16 vCPUs (AMD EPYC).", "rev-vdW-DF2 single point, with a search for lower electronic states (116 atoms): 50 s on 16 vCPUs (AMD EPYC).", "optB88-vdW single point, with a search for lower electronic states (116 atoms): 71 s on 16 vCPUs (AMD EPYC).", "HSE06-D3(BJ) single point, with a search for lower electronic states (116 atoms): 14 s on one H200.", "rev-vdW-DF2 single point of a molecule in the DFT code, with a search for lower electronic states, 2 runs (2 to 7 atoms): 16 to 18 s each on 8 vCPUs (AMD EPYC).", "optB88-vdW single point of a molecule in the DFT code, with a search for lower electronic states, 2 runs (2 to 7 atoms): 19 to 21 s each on 8 vCPUs (AMD EPYC).", "HSE06-D3(BJ) single point of a molecule in the DFT code, with a search for lower electronic states (7 atoms): 9 s on one H200.", "HSE06-D3(BJ) single point of a molecule in the DFT code, with a search for lower electronic states (2 atoms): 21 s on 8 vCPUs (AMD EPYC).", "rev-vdW-DF2 single points on 8 structures in the DFT code, with a search for lower electronic states (123 atoms): 494 s on 16 vCPUs (AMD EPYC).", "optB88-vdW single points on 8 structures in the DFT code, with a search for lower electronic states (123 atoms): 706 s on 16 vCPUs (AMD EPYC).", "HSE06-D3(BJ) single points on 8 structures in the DFT code, with a search for lower electronic states (123 atoms): 108 s on one H200."]}